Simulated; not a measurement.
{"formula": "ZrTi4Ga2", "space_group": "Cmmm", "property": "magnetic ground state among collinear orders", "method": {"name": "r²SCAN", "program": "dft", "known_error": "On metals with no moment on V to Ni or in an f shell in our tests, it told rightly whether a magnet has a net moment or is an antiferromagnet in 4 of 7, gave moments to 7 of 18 that have no magnetic order, and made weak magnets' moments several times too large. Its competing phases and elements may have used any of our builds. Put on one zero, their energies agreed within 0.13 meV per atom in nine of ten, but about one magnetic run in fifty ended in another state."}, "notes": ["The moments are spins alone, and a site's is that within a sphere whose radius is about 0.4 of its atom's shortest bond.", "A label such as Ti1 counts that element's sites, in the structure's order."], "caution": "Some of these results are doubtful; see the notes after them.", "values": {"magnetic_order": "antiferromagnetic", "kind_of_order_is_decided_in_this_method": true, "net_moment_μB_per_formula_unit": 0.0, "site_moments_μB": {"Zr": [0.05, -0.05], "Ti1": [0.6, -0.6], "Ti2": [0.65, -0.65]}, "list_of_orders": [{"order": "the ground state's order (spins opposed in all of the Ti1–Ti2 pairs at 2.90 Å, all of the Ti2–Ti2 pairs at 3.20 Å and none at 5.94 Å)", "energy_meV_per_magnetic_atom": -48}, {"order": "spins opposed in all of the Ti1–Ti2 pairs at 2.90 Å, all of the Ti2–Ti2 pairs at 3.20 Å and all at 5.94 Å", "energy_meV_per_magnetic_atom": -44}, {"order": "spins opposed in all of the Ti2–Ti2 pairs at 3.20 Å and all at 5.94 Å (0.8 μB on only half of the Ti)", "energy_meV_per_magnetic_atom": -26}, {"order": "parallel spins (0.3 μB on Ti)", "energy_meV_per_magnetic_atom": 0}]}, "structure": {"cell": {"a": 4.089, "b": 16.806, "c": 3.607}, "sites": [["Zr", "2a", 0, 0, 0], ["Ti", "4i", 0, 0.3114, 0], ["Ti", "4j", 0, 0.1766, 0.5], ["Ga", "4j", 0, 0.4292, 0.5]], "relaxed_in": "r²SCAN", "starting_structure": "a calculated one from the Alexandria database"}, "ground_state": {"method": "r²SCAN", "program": "dft", "energy_above_hull_meV_per_atom": 84}, "notes_on_the_results": {"notes": ["By their coarse meshes of k-points, the list's energies can be several meV off.", "Spins are parallel out to 2.73 Å, and opposed in all of the Ti1–Ti2 pairs at 2.90 Å and in all of the Ti1–Ti1 pairs at 2.90 Å. The spins form (010) layers 2.3 to 6.1 Å apart, two up and two down. Only some starts reach its moments, and DFT often gives such a metal moments that the real one lacks, so this one's may not be real.", "This is the lowest state found from 36 collinear starts. The list's distances and energies, per Ti, are from rougher runs with fewer k-points, on one structure close to the final one. With the two compared states relaxed and with the full k-points, this state lies 21 meV per Ti below the state without moments. The list leaves out further states, from +0.9 up."]}}